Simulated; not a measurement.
{"formula": "SnRuS", "space_group": "P2_1/c", "property": "orbital make-up of the electronic states", "method": {"name": "r²SCAN, with Löwdin's projections of the states", "program": "our DFT code", "known_error": "In our tests on 61 crystals, our DFT code and VASP agreed within 0.05 eV on a centre and 1 point on a share nine times in ten, but another choice of orbitals often changes a share by 10 to 60% of itself, and typically moves a centre by 0.1 eV, or by 0.3 for an early metal's d and 0.7 for a metal's p."}, "notes": ["Our DFT code projects the states on free atoms' orbitals, made orthogonal by Löwdin's method, and our own script averages over energy, so counts and shares are approximate.", "A shell's centre is the mean energy of the middle 80% of its filled states, over all its element's atoms, and its marks are the means around their 10% and 90% points. Its count includes its share of the bonds, so a formally empty shell has one too.", "Energies are from the Fermi level, and states are counted down to −12 eV, or −17 for Sn 5s, Sn 5p and S 3p. A shell may have gaps between its marks, so its centre is a mean and needn't be a level. Weight in a distant band can pull a mark far out, and the centre too.", "Densities of states are of both spins, and are converged to about 5%, except beside narrow peaks and in dips. Those at the Fermi level are averaged over about 0.1 eV, so beside a steep edge they take in its tail.", "The rest of the states lies in shells that aren't named, such as most elements' outer s, or in no orbital, as between the atoms. Most metals' empty p shells aren't projected on, so their neighbours' counts and shares take in part of that weight.", "These states are calculated without spin–orbit coupling, which would split Sn 5p."], "structure": {"cell": {"a": 6.228, "b": 6.149, "c": 6.255, "beta": 108.86}, "sites": [["Sn", "4e", 0.1386, 0.13, 0.3757], ["Ru", "4e", 0.3081, 0.5206, 0.3128], ["S", "4e", 0.3549, 0.6396, 0.672]], "relaxed_in": "r²SCAN", "starting_structure": "a calculated one from the Alexandria database"}, "values": {"filled_shells": {"Sn 5s": {"electrons_per_atom": 1.5, "centre_eV": -6.86, "lower_mark_eV": -9.0, "upper_mark_eV": -2.8}, "Sn 5p": {"electrons_per_atom": 2.3, "centre_eV": -2.98, "lower_mark_eV": null, "upper_mark_eV": -0.6}, "Ru 4d": {"electrons_per_atom": 7.3, "centre_eV": -2.41, "lower_mark_eV": -5.7, "upper_mark_eV": -0.6}, "S 3p": {"electrons_per_atom": 4.2, "centre_eV": -4.83, "lower_mark_eV": -6.8, "upper_mark_eV": -1.6}}, "states_at_the_fermi_level_per_eV_per_atom": 0.42, "mean_states_per_eV_per_atom_in_ranges_from_the_fermi_level": {"−1.5 to 0 eV": 0.86, "−0.3 to 0 eV": 0.51, "0 to 0.3 eV": 0.73, "0 to 1.5 eV": 0.23}, "shares_at_the_fermi_level_percent": {"Ru 4d": 50, "Sn 5p": 24, "S 3p": 20, "Sn 5s": 2, "the rest": 5}, "states_at_the_fermi_level_per_eV_per_atom_of_its_element": {"Sn 5s": 0.026, "Sn 5p": 0.3, "Ru 4d": 0.63, "S 3p": 0.25}}, "ground_state": {"method": "r²SCAN", "program": "our DFT code", "energy_above_hull_meV_per_atom": 83, "magnetic_order": "none"}, "notes_on_the_results": {"notes": ["Part of Sn 5p lies far down, among the s bands, which pull its lower mark down to −8.3 eV, so that isn't given as a value.", "Within 1.5 eV of the Fermi level the density of states, per eV and atom and averaged over about 0.1 eV, is highest (1.05) at −1.30 eV. It stays above half of that from −2.83 to −0.18 eV, which reaches beyond those 1.5 eV. Unaveraged, it is under 0.002, as in a gap or a very light band, from about +0.92 to +1.37 eV."]}, "run_times": {"this_property": ["Our DFT code, r²SCAN single point with density of states (12 atoms, 6×6×6 k-mesh, 11×11×11 k-mesh for the density of states): 51 s on 16 vCPUs (AMD EPYC)."]}}